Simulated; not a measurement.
{"formula": "BaLuAgTeS2", "space_group": "P2_1/m", "property": "relaxed structure and formation energy", "method": {"name": "r²SCAN+rVV10", "program": "dft"}, "notes": ["A learned potential took the relaxation's first steps, and DFT finished it. No distortion of lower symmetry was looked for, except any that an order of spins or orbitals brings, so the crystal may be unstable against one.", "The values with spin–orbit coupling rest on a further run, with no atom moved. All the others leave it out.", "The hull is built from a list of measured and predicted phases of these elements, in the same method. Most of those were relaxed by a learned potential and then loosely by DFT, which in a few left the potential's cell as it was.", "In our tests the cohesive energies of 22 transition metals missed by 0.4 eV per atom on average, and a compound carries its elements' errors in proportion.", "A label such as S1 counts that element's sites, in the structure's order.", "Our list of phases has no other structure of this formula, so none was compared.", "r²SCAN+rVV10 puts Cu's and Ag's filled d levels too high, so such a compound's gap is typically 0.6 to 1.1 eV too narrow, and can close."], "caution": "Some of these results are doubtful; see the notes after them.", "values": {"formation_energy_eV_per_atom": -1.782, "energy_above_hull_meV_per_atom": 33, "cohesive_energy_eV_per_atom": 4.89, "band_gap_eV": 0.17, "gap_is_direct": false, "least_direct_gap_eV": 0.21, "density_g_per_cm3": 6.53, "volume_Å3_per_atom": 25.93, "magnetic_order": "none", "formation_energy_with_spin_orbit_eV_per_atom": -1.778, "band_gap_with_spin_orbit_eV": 0.14, "least_direct_gap_with_spin_orbit_eV": 0.19, "dimensions_of_bonding": 3, "is_polar": false, "nearest_neighbours_Å": {"Ag–S": 2.58, "Lu–S": 2.63, "Ag–Te": 2.83, "Ba–S": 3.16}, "neighbours": {"Ag": "1 S at 2.58 Å, 3 Te (2 at 2.83 and 1 at 2.94 Å) and 2 Ag at 2.83 Å [AgSTe₃ tetrahedron, angles 94 to 121°]", "Ba": "5 S (2 at 3.16, 2 at 3.23 and 1 at 3.34 Å), 3 Te (2 at 3.49 and 1 at 4.14 Å), 3 Ag (2 at 3.85 and 1 at 3.90 Å), 2 Lu at 4.11 and 4.19 Å and 2 Ba at 4.13 Å", "Lu": "5 S (1 at 2.63 and 4 at 2.74 Å) and 1 Te at 3.02 Å [LuS₅Te octahedron, angles 82 to 99°]", "Te": "3 Ag (2 at 2.83 and 1 at 2.94 Å), 1 Lu at 3.02 Å and 3 Ba (2 at 3.49 and 1 at 4.14 Å)", "S1": "1 Ag at 2.58 Å, 2 Lu at 2.74 Å and 3 Ba (2 at 3.23 and 1 at 3.34 Å)", "S2": "3 Lu (1 at 2.63 and 2 at 2.74 Å) and 2 Ba at 3.16 Å"}, "shortest_distances_of_other_pairs_Å": {"Ag–Lu": 3.43, "Lu–Lu": 3.97}, "lowest_mixture_of_other_formulas": [{"formula": "BaLu2S4", "space_group": "Pnma", "share_of_atoms": 0.583, "formation_energy_eV_per_atom": -2.457, "structure_is_from": "the Materials Project"}, {"formula": "BaAg2Te2", "space_group": "Pnma", "share_of_atoms": 0.417, "formation_energy_eV_per_atom": -0.917, "structure_is_from": "the Materials Project"}], "energy_above_that_mixture_meV_per_atom": 33}, "structure": {"cell": {"a": 8.152, "b": 4.127, "c": 9.617, "beta": 105.89}, "sites": [["Ag", "2e", 0.0828, 0.25, 0.0937], ["Ba", "2e", 0.2044, 0.25, 0.7288], ["Lu", "2e", 0.6727, 0.25, 0.6461], ["Te", "2e", 0.7104, 0.25, 0.9676], ["S", "2e", 0.1119, 0.25, 0.3679], ["S", "2e", 0.5517, 0.25, 0.3631]], "relaxed_in": "r²SCAN+rVV10", "before_relaxation": {"source": "a calculated one from the Open Quantum Materials Database", "space_group": "P2_1/m", "cell": {"a": 8.183, "b": 4.167, "c": 9.821, "beta": 106.5}, "sites": [["Ag", "2e", 0.0845, 0.25, 0.0965], ["Ba", "2e", 0.2143, 0.25, 0.7349], ["Lu", "2e", 0.6773, 0.25, 0.6444], ["Te", "2e", 0.7084, 0.25, 0.9631], ["S", "2e", 0.1066, 0.25, 0.3653], ["S", "2e", 0.549, 0.25, 0.3658]]}}, "notes_on_the_results": {"notes": ["With a gap as narrow as this crystal's, r²SCAN+rVV10 can put the wrong valley lowest, as it does in Ge.", "Through its 3 Te and 1 S, Ag shares edges with 2 Ag, 3 Ba and 2 Lu, and corners with 2 Ag (Ag–Te–Ag 94°), 6 Ba and 1 Lu. Through its 3 Te and 5 S, Ba shares faces with 2 Ba and 1 Lu, edges with 3 Ag, 4 Ba and 3 Lu, and corners with 6 Ag and 6 Lu. Through its 1 Te and 5 S, Lu shares a face with 1 Ba, edges with 2 Ag, 3 Ba and 4 Lu, and corners with 1 Ag and 6 Ba.", "The formation energy is relative to fcc Ag, bcc Ba, hcp Lu (ferromagnetic in r²SCAN+rVV10, unlike the real metal; the moments lower that metal by about 25 meV per Lu atom), trigonal Te and orthorhombic S₈.", "No moments survive from a start with parallel spins.", "The band gap is indirect, from Γ to the zone-boundary point k = (0, 0, 0.5). The least direct gap lies at Γ. Here k is in the reciprocal axes of the conventional cell.", "Spin–orbit coupling changes the gap by at most a third, and on average narrows the direct gaps by under a third of the least one, so the bands are taken not to be inverted by it."], "on_the_method": {"known_error": "On compounds with a large volume per atom in our tests, it missed measured formation enthalpies by 0.06 eV per atom and volumes by 1.7% on average. Its competing phases and elements may have used any of our builds. Put on one zero, their energies agreed within 0.13 meV per atom in nine of ten, but about one magnetic run in fifty ended in another state."}}, "run_times": {"relaxation_and_ground_state": ["The learned potential PET-MAD, first guess at the structure, which DFT may not use (12 atoms): 11 s on 4 vCPUs (AMD EPYC).", "r²SCAN+rVV10 single point, 4 runs (12 atoms, 36 k-points): from 14 s (light settings) to 29 s (spin-polarised) on 4 vCPUs (Intel Xeon), summing to 80 s.", "r²SCAN+rVV10 single point, 2 runs (12 atoms): 11 s (120 k-points) and 12 s (144 k-points) on 16 vCPUs (Intel Xeon).", "r²SCAN+rVV10 relaxation (12 atoms, 60 k-points, 6 steps): 16 s on 16 vCPUs (Intel Xeon).", "r²SCAN+rVV10 single point with band energies, 5 runs (12 atoms, 80 k-points): from 6 s (bands at 12 k-points) to 22 s (bands at 141 k-points) on 16 vCPUs, summing to 58 s.", "r²SCAN+rVV10+SOC single point with band energies, 2 runs (12 atoms, 36 k-points): 15 s (bands at 14 k-points) and 23 s (with a search for the band edges over many further k-points) on 16 vCPUs (Intel Xeon).", "Together these used 42 vCPU-minutes."]}}